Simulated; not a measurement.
{"formula": "Mg14NiVO16", "space_group": "P4/mmm", "property": "lattice thermal conductivity", "of": {"temperature_K": 600}, "method": {"name": "the phonons' Boltzmann equation with three-phonon, four-phonon and isotope scattering but none by spins, and wave-like tunnelling between branches, on forces from r²SCAN+U", "program": "The DFT code, phono3py 4.13 and FourPhonon 1.3, with our own scripts for the force constants", "known_error": "In our test of r²SCAN near 300 K on 44 crystals that are bonded in three dimensions, it lay typically 13% above single crystals' measured values and 50% above polycrystals', and one in ten was off by a factor of 2. None of those was a metal or a magnet, or held hydrogen."}, "notes": ["The conductivity is a mean over directions, for the perfect lattice as it is at 0 K, whether or not that survives to this temperature.", "The force constants were fitted to the forces in 22 randomly displaced supercells, with Born charges found by perturbation theory with PBEsol+U, on the crystal as relaxed in that, with a U of 6.2 eV on Ni and 2.4 eV on V.", "The forces are those of the antiferromagnetic state that was calculated, at 0 K. Heat that the spins carry is left out, and so is their scattering of phonons. That scattering would lower the lattice's part, above all where the spins are disordered. In our test at 300 K, MnF₂, MnO and MnTe, and NiO and Fe₂O₃ with a U, came out at 0.7 to 1.4 times their measured conductivities, but Cr₂O₃ at 3.4 times.", "The strongest bonds set the cubic forces' share, which says little of a loosely held atom.", "The carriers' medians are weighted by the heat that each mode carries, and that of the free path needn't be the product of the other two. These medians follow whichever modes still carry the heat, so more scattering can raise them.", "Branches are counted from the lowest at each wavevector.", "The phonons' mesh has 225 wavevectors, and a listed mode's share of the heat is that of all its equivalent wavevectors together. The modes nearest Γ also stand for the longer waves that the mesh misses, so their shares, and those of the lowest frequencies, depend on the mesh.", "Tunnelling between branches is in the conductivity, and is left out of the shares of the heat and of the medians.", "This cell is nearly made up of copies of a smaller one, whose branches it folds together, so tunnelling's share isn't settled. In our test, on structures that a learned potential relaxed and with its forces, practically pure MgO, Si and AlN in cells of 16 to 64 atoms got 11 to 25% less conductivity than in their own cells, and up to 22% of it counted as tunnelling, against under 1%.", "The crystal is taken as perfectly ordered, and any mixing of its elements on one kind of site, as in a solid solution, would usually lower the conductivity, and greatly if their masses differ widely.", "An element's sites are numbered in the order in which the structure lists them.", "The heat capacity and the diffusivity too are the vibrations' alone.", "Wavevectors q are in the reciprocal axes of the conventional cell.", "The remaining notes are on the crystal's structure and ground state.", "In our tests on oxides, the gap in r²SCAN with a U missed measured ones by 0.5 eV on average, and was about as often too wide as too narrow.", "r²SCAN+U can choose the wrong magnetic order, or give one to a crystal that really has none."], "caution": "The crystal's structure or ground state is in some doubt; see the notes after the results.", "values": {"conductivity_W_per_m_K": 15, "conductivity_by_axis_W_per_m_K": {"a": 15, "b": 15, "c": 16}, "isotopically_pure_conductivity_W_per_m_K": 16, "conductivity_in_100_nm_grains_W_per_m_K": 8.9, "conductivity_by_axis_within_one_100_nm_grain_W_per_m_K": {"a": 8.6, "b": 8.6, "c": 9.6}, "frequency_below_which_heat_is_carried_in_100_nm_grains_cm-1": {"50%": 159, "90%": 384}, "percent_of_heat_by_the_lowest_three_branches_in_100_nm_grains": 48, "lattice_thermal_diffusivity_mm2_per_s": 3.8, "isochoric_heat_capacity_MJ_per_m3_K": 4.1, "heat_carriers": {"median_free_path_nm": 78, "median_speed_km_per_s": 5.9, "median_lifetime_ps": 14, "percent_of_heat_capacity_that_carries_half_the_heat": 0.26}, "frequency_below_which_heat_is_carried_cm-1": {"50%": 100, "90%": 329}, "percent_of_heat_by_frequency_cm-1": {"0 to 50": 19, "50 to 100": 31, "100 to 150": 21, "150 to 200": 8, "200 to 250": 3, "250 to 300": 4, "300 to 350": 7, "350 to 400": 3, "over 400": 4}, "percent_of_heat_by_branch": {"1": 21, "2": 42, "3": 9, "4": 4, "5": 3, "6": 1, "7 to 96": 21}, "modes_that_carry_the_most_heat": [{"branch": 1, "at": "q = (1/5, 0, 0)", "equivalent_wavevectors": 4, "frequency_cm-1": 47, "speed_km_per_s": 5.9, "lifetime_ps": 88, "percent_of_heat": 9.8}, {"branch": 2, "at": "q = (1/5, 0, 0)", "equivalent_wavevectors": 4, "frequency_cm-1": 48, "speed_km_per_s": 5.9, "lifetime_ps": 85, "percent_of_heat": 9.5}, {"branch": 2, "at": "q = (1/5, 0, 1/9)", "equivalent_wavevectors": 8, "frequency_cm-1": 71, "speed_km_per_s": 6.0, "lifetime_ps": 41, "percent_of_heat": 8.5}, {"branch": 2, "at": "q = (1/5, 1/5, 0)", "equivalent_wavevectors": 4, "frequency_cm-1": 67, "speed_km_per_s": 6.0, "lifetime_ps": 51, "percent_of_heat": 5.0}, {"branch": 1, "at": "q = (0, 0, 1/9)", "equivalent_wavevectors": 2, "frequency_cm-1": 53, "speed_km_per_s": 5.9, "lifetime_ps": 74, "percent_of_heat": 4.7}, {"branch": 2, "at": "q = (0, 0, 1/9)", "equivalent_wavevectors": 2, "frequency_cm-1": 53, "speed_km_per_s": 5.9, "lifetime_ps": 74, "percent_of_heat": 4.7}, {"branch": 2, "at": "q = (2/5, 1/5, 0)", "equivalent_wavevectors": 8, "frequency_cm-1": 105, "speed_km_per_s": 5.7, "lifetime_ps": 17, "percent_of_heat": 2.4}, {"branch": 2, "at": "q = (2/5, 0, 1/9)", "equivalent_wavevectors": 8, "frequency_cm-1": 108, "speed_km_per_s": 5.7, "lifetime_ps": 15, "percent_of_heat": 2.1}], "heat_capacity_weighted_anharmonic_linewidth_percent_of_frequency": 2.0, "cubic_forces_at_classical_thermal_displacements_percent_of_harmonic": 18, "four_phonon_percent_of_heat_carrying_phonons_scattering": 9, "tunnelling_percent_of_conductivity": null}, "structure": {"cell": {"a": 8.422, "c": 4.214}, "sites": [["Mg", "2e", 0, 0.5, 0.5], ["Mg", "4k", 0.2489, 0.2489, 0.5], ["Mg", "4l", 0.2489, 0, 0], ["Mg", "4n", 0.2489, 0.5, 0], ["Ni", "1b", 0, 0, 0.5], ["V", "1d", 0.5, 0.5, 0.5], ["O", "1a", 0, 0, 0], ["O", "1c", 0.5, 0.5, 0], ["O", "2f", 0, 0.5, 0], ["O", "4j", 0.2499, 0.2499, 0], ["O", "4m", 0.2503, 0, 0.5], ["O", "4o", 0.245, 0.5, 0.5]], "relaxed_in": "r²SCAN+U (U = 2.4 eV on Ni and 1 eV on V)", "starting_structure": "a calculated one from the Materials Project"}, "ground_state": {"method": "r²SCAN+U", "program": "dft", "energy_above_hull_meV_per_atom": 32, "magnetic_order": "antiferromagnetic"}, "notes_on_the_results": {"notes": ["The conductivity would be 13% higher without four-phonon scattering, and unchanged in the relaxation-time approximation.", "Our own correction for the longest sound waves, which phono3py's mesh samples poorly, gives 17% of the conductivity.", "The grains' walls are taken to scatter every phonon. The conductivity in grains includes 1.8 W/(m K) of tunnelling, which was calculated again with the walls' scattering added to the modes' widths. The values by axis within one grain include tunnelling.", "Tunnelling isn't calculated again for the mean values without four-phonon scattering and with one isotope of each element, but is held at 1.8 W/(m K).", "By the fitted force constants, the lowest optical mode at Γ is 177 cm⁻¹, moving the atoms mostly along c, with 47% of its kinetic energy on Ni, 22% on V, 18% on O and 12% on Mg; and the lowest mode of the waves that double the cell, at X, is 112 cm⁻¹, moving the atoms mostly perpendicular to c, with 45% of its kinetic energy on Mg (19% on Mg3 and 14% on Mg2), 32% on O (13% on O5) and 22% on Ni. A mode can be low because its atoms are heavy, so these shares needn't show which atom is held most loosely.", "A separate calculation of its harmonic spectrum, by frozen waves, found no imaginary mode at its own wavevectors.", "The remaining notes are on the crystal's structure and ground state.", "The lowest calculated mixture of competing phases rests on the fitted energy of Ni, with which that metal's compounds are usually off by 0.1 eV for each of its atoms, and seldom by over 0.3. Alloys and other metal-rich compounds of Ni are left out in r²SCAN+U, and one of them might lower the mixture."]}, "run_times": {"this_property": ["Drawing of randomly displaced supercells: 5 s on 4 vCPUs (AMD EPYC).", "r²SCAN+U single point, 26 runs (spin-polarised): from 66 s (192 atoms, 4 k-points) to 10 min (320 atoms, 2×2×2 k-mesh) on 16 vCPUs, summing to 87 min.", "PBEsol+U single point, 2 runs (64 atoms, spin-polarised): 10 s (3×3×3 k-mesh) and 32 s (5×5×5 k-mesh) on 16 vCPUs (AMD EPYC).", "PBEsol+U relaxation (64 atoms, 3×3×3 k-mesh, spin-polarised, 5 steps): 23 s on 16 vCPUs (AMD EPYC).", "PBEsol+U single point with band energies, 3 runs (64 atoms, 5×5×5 k-mesh, spin-polarised): from 50 s (bands at 17 k-points) to 72 s (bands at 52 k-points) on 16 vCPUs (AMD EPYC), summing to 2.9 min.", "PBEsol+U DFPT permittivity and Born charges with their ground state (64 atoms, 36 k-points, further k-points of its own for the field's response, spin-polarised): 2.2 min on 16 vCPUs (AMD EPYC).", "phono3py and FourPhonon, phonon Boltzmann transport with three-phonon scattering and randomly sampled four-phonon processes, after a fit of force constants to given forces (32 atoms, 225 three-phonon q-points): 4.8 min on 16 vCPUs (AMD EPYC).", "Together these used 26 vCPU-hours."]}}